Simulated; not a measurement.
{"formula": "Ca2Cu(AsO4)2·2H2O", "space_group": "P2_1/c", "property": "magnetic ordering temperature, exchange couplings and magnons", "method": {"name": "r²SCAN+U (U = 3 eV on Cu) fit to collinear orders' energies, with a classical Monte Carlo", "program": "The DFT code and UppASD 6.0.2", "known_error": "Our tests had too few crystals with such spins to give its error."}, "notes": ["These values belong to the calculated collinear order, which may well not be the real one, and another order would have others.", "The couplings are from the energies of collinear orders, with the relaxed crystal held. 13 runs were made, in cells of up to 76 atoms. The k-meshes have 12 to 24 points.", "Without a U, this fit gave KCuF₃ five times its measured temperature, so with spins on Cu its temperatures may be far too high.", "The model leaves out anisotropy, which can hold a collinear order against a small gain.", "The Curie–Weiss temperature is much rougher than an ordering temperature, and can have the wrong sign where couplings compete.", "A coupling's neighbours are the number of such pairs that an atom of its first site has, on average.", "With the same couplings, quantum spins S would have mean-field and Curie–Weiss temperatures (S + 1)/S times as large as these classical ones.", "With a U the couplings and magnons may still be too strong. Classical spins order too low, which can hide that in the temperature.", "The remaining notes are on the crystal's structure and ground state.", "In our tests on ten oxides and oxychlorides of divalent Cu, the gap in r²SCAN with a U missed measured ones by 0.4 eV on average, and was from 1.0 too narrow to 0.4 too wide.", "r²SCAN+U can choose the wrong magnetic order, or give one to a crystal that really has none."], "caution": "Some of these results are doubtful; see the notes after them.", "structure": {"cell": {"a": 5.88, "b": 12.785, "c": 5.739, "beta": 110}, "sites": [["Ca", "4e", 0.4352, 0.1226, 0.7885], ["Cu", "2a", 0, 0, 0], ["H", "4e", 0.0881, 0.206, 0.0132], ["H", "4e", 0.2863, 0.1436, 0.2161], ["As", "4e", 0.2288, 0.6217, 0.0446], ["O", "4e", 0.0447, 0.1761, 0.5223], ["O", "4e", 0.1754, 0.136, 0.0443], ["O", "4e", 0.2402, 0.5378, 0.8156], ["O", "4e", 0.3055, 0.5541, 0.3134], ["O", "4e", 0.4527, 0.7063, 0.0487]], "relaxed_in": "r²SCAN+U (U = 3 eV on Cu)", "starting_structure": "a measured one from the Crystallography Open Database"}, "values": {"curie_temperature_K": null, "mean_field_temperature_K": null, "curie_weiss_temperature_K": 0.73, "model_keeps_the_order": false, "magnon_bandwidth_meV": null, "mean_spins_with_what_they_induce_μB": {"Cu": 1.0}, "chief_couplings": [{"pair": "Cu–Cu", "distance_Å": 5.74, "neighbours": 2, "J_meV": 0.09}, {"pair": "Cu–Cu", "distance_Å": 5.88, "neighbours": 2, "J_meV": 0.0}, {"pair": "Cu–Cu", "distance_Å": 6.67, "neighbours": 2, "J_meV": -0.01}, {"pair": "Cu–Cu", "distance_Å": 7.01, "neighbours": 4, "J_meV": 0.01}, {"pair": "Cu–Cu", "distance_Å": 8.49, "neighbours": 4, "J_meV": 0.0}]}, "ground_state": {"method": "r²SCAN+U", "program": "dft", "energy_above_hull_meV_per_atom": 0, "magnetic_order": "ferromagnetic", "kind_of_order_is_decided_in_this_method": false}, "notes_on_the_results": {"notes": ["They are fitted to E = −Σ J e·e over pairs of unit vectors, so a positive J favours parallel spins. There are 5 couplings, out to 8.5 Å, which take in those of longer bonds. The fit misses the energies by 0.00 meV per spin, where those energies span 0.23 meV per spin.", "All of one atom's couplings add up to: Cu +0.19 meV.", "Cooled in UppASD, the model ends in another collinear order, 0.04 meV per spin below this order. That gain is 27.4% of the cooled state's energy. In that state the Cu–Cu pairs at 6.67 Å that are parallel in this order have a mean cosine of −1.00, and the Cu–Cu pairs at 8.49 Å that are parallel in this order have a mean cosine of −1.00.", "In a classical Monte Carlo (UppASD) the cooled state orders at 0.62 K, against 1.0 K in mean field. Since that state isn't the collinear order that was calculated, neither of its temperatures is given as a value.", "The remaining notes are on the crystal's structure and ground state.", "The magnetic order is undecided, since the lowest states are too close to rank with confidence."]}, "run_times": {"this_property": ["r²SCAN+U single point, 13 runs (spin-polarised): from 16 s (38 atoms, 24 k-points) to 30 s (76 atoms, 12 k-points) on 16 vCPUs (AMD EPYC), summing to 5.5 min.", "UppASD, classical Heisenberg Monte Carlo temperature scan with the model's ground state (2 spins and 14 couplings per cell, supercells of some thousands of spins): 34 s on 16 vCPUs (Intel Xeon).", "Together these used 97 vCPU-minutes."]}}